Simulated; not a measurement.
{"formula": "HfZrGe2O8", "space_group": "I-4m2", "property": "elastic stiffness", "method": {"name": "r²SCAN, from the stresses under strains of about 1% with the atoms relaxed, at 0 K", "program": "dft", "known_error": "In our tests of r²SCAN on semiconductors and insulators without moments, the bulk modulus was typically 6% from the measured one (167 crystals), and the shear modulus 4%, mostly too high (57)."}, "notes": ["The constants are the independent ones, in Voigt's notation, with x along a and y in the plane of a and b.", "The first three moduli are a polycrystal's, as Hill's means of Reuss's and Voigt's bounds, and they give the sound speeds and the Debye temperature. The hydrostatic bulk modulus is a single crystal's, in the limit of zero pressure. The minimum conductivity is Cahill's estimate of what vibrations alone would carry in the same solid fully disordered, at high temperature, and isn't the crystal's.", "An elastically stable crystal can still have unstable vibrations.", "The values leave out spin–orbit coupling.", "The remaining notes are on the crystal's structure and ground state.", "The gap in r²SCAN is typically 20 to 30% too narrow, by our tests."], "structure": {"cell": {"a": 6.692, "c": 6.266}, "sites": [["Hf", "2a", 0, 0, 0], ["Zr", "2c", 0, 0.5, 0.25], ["Ge", "2b", 0, 0, 0.5], ["Ge", "2d", 0, 0.5, 0.75], ["O", "8i", 0.1867, 0, 0.6937], ["O", "8i", 0.3117, 0, 0.0579]], "relaxed_in": "r²SCAN", "starting_structure": "a calculated one from the Alexandria database"}, "values": {"bulk_modulus_GPa": 217, "shear_modulus_GPa": 92.4, "young_modulus_GPa": 243, "poisson_ratio": 0.31, "elastically_stable": true, "elastic_constants_GPa": {"C11": 383, "C12": 83.1, "C13": 148, "C33": 454, "C44": 93.2, "C66": 41.5}, "density_g_per_cm3": 6.43, "hydrostatic_bulk_modulus_GPa": 214, "bulk_modulus_bounds_GPa": [214, 220], "shear_modulus_bounds_GPa": [83.1, 102], "universal_anisotropy_index": 1.1, "bulk_over_shear_modulus": 2.35, "young_moduli_along_x_y_z_GPa": [331, 331, 360], "linear_compressibilities_along_x_y_z_per_TPa": [1.83, 1.83, 1.01], "longitudinal_sound_speed_km_per_s": 7.28, "transverse_sound_speed_km_per_s": 3.79, "mean_sound_speed_km_per_s": 4.24, "debye_temperature_K": 556, "minimum_lattice_thermal_conductivity_W_per_m_K": 1.6}, "ground_state": {"method": "r²SCAN", "program": "dft", "energy_above_hull_meV_per_atom": 21, "magnetic_order": "none"}, "run_times": {"this_property": ["r²SCAN relaxation in a fixed cell for the elastic constants, 2 runs (12 atoms, 5×5×5 k-mesh, 6 steps): 24 s each on 16 vCPUs (AMD EPYC).", "r²SCAN relaxation in a fixed cell for the elastic constants, 3 runs (12 atoms, 5×5×5 k-mesh): from 13 s (1 step) to 29 s (3 steps) on 4 vCPUs (AMD EPYC), summing to 68 s.", "Together these used 17 vCPU-minutes."]}}